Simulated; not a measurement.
{"formula": "AgC2O2", "space_group": "P2_1/c", "property": "effective masses", "method": {"name": "r²SCAN+rVV10 without spin–orbit coupling or phonons, as the bare bands' conductivity masses, averaged over each edge's carriers at 300 K", "program": "The DFT code and BoltzTraP2 26.3.1"}, "notes": ["A carrier's mass is the harmonic mean over directions.", "The distance to the next band is the least at one k-point, among the states within 0.1 eV of the edge.", "Coordinates of k are in the reciprocal axes of the conventional cell.", "The remaining notes are on the crystal's structure and ground state.", "r²SCAN+rVV10 puts Cu's and Ag's filled d levels too high, so such a compound's gap is typically 0.8 to 1.5 eV too narrow, and can close."], "caution": "Some of these results are doubtful; see the notes after them.", "values": {"electron_mass_mₑ": 0.59, "electron_masses_by_direction_mₑ": {"at 24° from [101]": 0.5, "at 34° from [10−1]": 0.61, "along b": 0.69}, "electron_density_of_states_mass_mₑ": 0.59, "effective_density_of_conduction_states_at_300_K_per_cm3": 1.1e+19, "conduction_bottom_at": "Γ", "distance_to_the_next_conduction_band_eV": 0.88, "hole_mass_mₑ": 2.7, "hole_masses_by_direction_mₑ": {"at 2° from c": 1.8, "along b": 3.3, "at 2° from the normal to the bc plane": 4.1}, "hole_density_of_states_mass_mₑ": 4.6, "effective_density_of_valence_states_at_300_K_per_cm3": 2.4e+20, "valence_top_at": "near k = (0.29, 0, 0.25)", "distance_to_the_next_valence_band_eV": 0.13}, "structure": {"cell": {"a": 3.283, "b": 6.534, "c": 11.193, "beta": 79.29}, "sites": [["Ag", "4e", 0.387, 0.0198, 0.3356], ["C", "4e", 0.0158, 0.5457, 0.5875], ["C", "4e", 0.1143, 0.1426, 0.0172], ["O", "4e", 0.0271, 0.6148, 0.6916], ["O", "4e", 0.2539, 0.1824, 0.53]], "relaxed_in": "r²SCAN+rVV10", "starting_structure": "a calculated one from the Materials Cloud three-dimensional crystals database, as copied in the data set Massive Atomic Diversity"}, "ground_state": {"method": "r²SCAN+rVV10", "program": "dft", "energy_above_hull_meV_per_atom": 432, "magnetic_order": "none"}, "notes_on_the_results": {"notes": ["HSE06 puts the valence top at zone-boundary point k = (0, 0.5, 0.5), so the holes' masses may differ from these.", "The gap of these bands, 1.57 eV, is well under HSE06's with spin–orbit coupling, 2.77, so their edges may be other states than the real ones, or have other shapes.", "The remaining notes are on the crystal's structure and ground state.", "The crystal's relaxation moved far from the starting structure.", "The crystal's strongest bonds, judged by their lengths, formed layers before its relaxation, and now form a three-dimensional network.", "Another structure of this formula, one from the Materials Project in space group C2/c, lies 8 meV per atom below the crystal."], "on_the_method": {"known_error": "These bands' gap is far from HSE06's, which our tests don't cover, and a light band's mass can then be off by a factor of two or more."}}, "run_times": {"this_property": ["r²SCAN+rVV10 single point with band energies, 5 runs (20 atoms, 42 k-points): from 8 s (bands at 75 k-points) to 18 s (bands at 262 k-points) on 16 vCPUs (AMD EPYC), summing to 75 s.", "r²SCAN+rVV10 single point with band energies, 2 runs (20 atoms, 42 k-points): 11 s (bands at 9 k-points) and 12 s (bands at 1 k-point) on 4 vCPUs (AMD EPYC).", "BoltzTraP2, band interpolation and Boltzmann transport (20 atoms, 5 bands, 588 irreducible k-points): 31 s on 4 vCPUs (AMD EPYC).", "Together these used 24 vCPU-minutes."]}}